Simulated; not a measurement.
{"step": "AlH3F* + RuF4* → RuHF4* + AlH2F*", "face": "Ru(0001)", "about": "Part of a network of reactions for the thermal atomic layer deposition of Ru on itself. The slab was cut from the crystal at rev-vdW-DF2's lattice (a = 2.711, c = 4.276 Å), and is 6.4 Å thick, with its lowest 50% of atoms held. In rev-vdW-DF2's tests of this slab with Cl, CO and an adatom, a finer k-mesh than the energies' moved an energy of adsorption by up to 0.01 eV (0.5%), a wider cell (where the site was the same) by 0.01 eV (0.6%), and more held layers by 0.07 eV (3.3%), where the percentages are of those energies' mean size.", "method": "Plane-wave PAW DFT in our DFT code. rev-vdW-DF2 made the structures and vibrations, from starts that learned potentials proposed, and r²SCAN+rVV10, optB88-vdW and RPBE are single points on those structures. optB88-vdW is close kin to rev-vdW-DF2, so their agreement shows little, and RPBE has no dispersion, so it binds large fragments too weakly. A star marks what is adsorbed. Each fragment is alone in its cell on a clean face, where a film that grows is crowded and rough. Energies are electronic, with no zero-point energy unless they say so. The slab is Ru64, with its lowest 32 atoms held, in a cell of 1.02 nm² by 22.5 Å, with a dipole correction. Its k-mesh is 2×2 shifted for structures and 3×3 shifted for energies, which are extrapolated from a Gaussian smearing of 0.2 eV. Each energy had a search for lower electronic states. rev-vdW-DF2's also tested for a magnet, and the other methods have spin only where it found one. Wavenumbers are with the slab held still, so by the reduced mass the stretch of a bond to one of its atoms is too low, by up to about half where that atom is much the lighter. Reactants and products are each at their lowest found, and apart, from runs that aren't among those timed here. Atoms count as bonded within 1.22 times the sum of their covalent radii plus 0.1 Å, and hollows of different stacking aren't told apart.", "search": "The learned potential PET-MAD began 54 scans and 120 guesses with the bonds half made, and refined the lowest, which it also tried at 72 other places. Another learned potential climbed from 32 copies of the lowest tops. DFT tried 3 of the lowest paths, and a lower one may exist. Moves between sites and conformers are taken to be faster than the step. One calculator jumped between all these structures, which is the likely cause of any warning on its trajectory's energy. This is a second and harder search, whose top is given in place of the first one's.", "known_errors": ["Against 15 barriers of small molecules on Ru, Rh, Ir and NiAl, derived from measurements (three are those of functionals that match molecular beams, one of them RPBE), the mean absolute error was 0.41 eV (46% of the mean size) in rev-vdW-DF2, 0.50 (55%) in r²SCAN+rVV10, 0.35 (39%) in optB88-vdW and 0.16 (18%) in RPBE. On average rev-vdW-DF2 put the 7 from the gas 0.56 eV (77%) too low, the 5 splittings on the surface 0.29 eV (31%) too low and the 3 recombinations 0.28 eV (22%) too high. In rev-vdW-DF2, 29 differences between them of over 0.2 eV (0.87 on average) were 58% off, and 86% had the right sign. So rev-vdW-DF2 missed our pass mark (0.2 eV and 25%, with differences under 50% off and 85% right in sign). RPBE met it. Trends between faces are barely tested. No measured case had a halogen, a precursor or a large ligand, or was on Mo or a silicide.", "In all 26 whole reactions that were checked against tabulated enthalpies (of metal halides, carbonyls and RuO₄), all four methods put the way from the gaseous precursor to the film too far uphill, by a mean 1.6 to 1.9 eV a molecule (47% to 57% of the mean size). Their spread doesn't show this error, and how it's shared among the steps is unknown.", "A random 162 steps were searched again on PET-MAD alone, about three times as hard and from another seed. In rev-vdW-DF2 its top was over 0.1 eV lower (about 14% of a typical barrier) in 24, and that much higher in 11. Only 10 of the lower ones were converged saddles that lead to the products, and those were at most 0.5 eV lower.", "As a test of the program alone, VASP made r²SCAN+rVV10 single points on the same structures for 1099 steps of smaller fragments without spin. Its barriers differed from our DFT code's by a mean 0.004 eV (0.6% of their mean size), and by at most 0.03."], "outcome": "The top is a saddle that was converged on DFT's forces, with a negative curvature along its mode. DFT relaxations from its two sides gave the structures before and after it. Those could stop at 0.05 eV/Å, so either may be a shelf and no true minimum.", "top_above_the_reactants_eV": {"r²SCAN+rVV10": 0.96, "optB88-vdW": 0.89, "RPBE": 0.74}, "reaction_energy_eV": {"rev-vdW-DF2": 0.37, "r²SCAN+rVV10": 0.51, "optB88-vdW": 0.46, "RPBE": 0.25, "range": "0.26 eV, 65% of their mean size (0.14 eV without RPBE)", "signs": "agree"}, "rates": {"about": "By transition-state theory, at kT/h over the highest in free energy of the top and the two sides, with no tunnelling, diffusion or count of equivalent paths. Where two fragments meet, a constant is per site, and is to be multiplied by both coverages. The adsorbate's atoms vibrate harmonically on a rigid slab, with imaginary modes and those under 50 cm⁻¹ raised to that, which understates the entropy of what is loosely bound.", "°C": [200, 300, 400], "forward": {"rev-vdW-DF2_zero_point_change_to_the_top_eV": 0.01, "rev-vdW-DF2_prefactor_over_the_top_at_300_°C_per_s": "7.3e+12", "log10_rate_constant_per_s": {"rev-vdW-DF2": [3.9, 5.5, 6.6], "r²SCAN+rVV10": [2.5, 4.3, 5.6], "optB88-vdW": [3.3, 4.9, 6.1], "RPBE": [4.8, 6.2, 7.2], "range": [2.3, 1.9, 1.6], "range_without_RPBE": [1.4, 1.2, 1.0]}}, "backward": {"rev-vdW-DF2_zero_point_change_to_the_top_eV": 0.0, "rev-vdW-DF2_prefactor_over_the_top_at_300_°C_per_s": "7.9e+12", "log10_rate_constant_per_s": {"rev-vdW-DF2": [8.0, 8.9, 9.5], "r²SCAN+rVV10": [8.1, 8.9, 9.5], "optB88-vdW": [8.3, 9.2, 9.7], "RPBE": [7.6, 8.6, 9.2], "range": [0.7, 0.6, 0.5], "range_without_RPBE": [0.3, 0.3, 0.2]}}}, "in_rev-vdW-DF2": {"apart": {"AlH3F*": "Al to 3 Ru; H to 1 Ru (×3)", "RuF4*": "Ru to 1 Ru; F to 1 Ru (×4)", "AlH2F*": "Al to 3 Ru; H to 1 Ru (×2)", "RuHF4*": "Ru to 3 Ru; F to 1 Ru (×3); H to 1 Ru"}, "along_the_path": {"before": {"eV_against_the_top_on_the_structures_mesh": -0.65, "parting_Al1–H4_Å": 1.85, "forming_H4–Ru6_Å": 3.29, "bonded": "Al to 3 Ru; H to 1 Ru (×3); Ru to 3 Ru; F to 1 Ru (×3)"}, "top": {"eV_against_the_top_on_the_structures_mesh": 0.0, "parting_Al1–H4_Å": 1.83, "forming_H4–Ru6_Å": 2.73, "bonded": "Al to 3 Ru; H to 1 Ru (×3); Ru to 3 Ru; F to 1 Ru (×3)"}, "after": {"eV_against_the_top_on_the_structures_mesh": -0.22, "parting_Al1–H4_Å": 2.28, "forming_H4–Ru6_Å": 1.79, "bonded": "Al to 3 Ru; H to 1 Ru (×3); Ru to 4 Ru; F to 1 Ru (×3)"}}, "at_the_top": {"bonds_to_the_slab_Å": {"Al1–Ru(s)": [2.52, 2.52, 2.61], "H3–Ru(s)": [1.68], "H4–Ru(s)": [1.68], "H5–Ru(s)": [1.68], "Ru6–Ru(s)": [2.53, 2.54, 2.86], "F8–Ru(s)": [2.16], "F9–Ru(s)": [2.18], "F10–Ru(s)": [2.09]}, "own_bonds_Å": {"Al1–F2": 1.65, "Al1–H3": 1.91, "Al1–H4": 1.83, "Al1–H5": 1.91, "Ru6–F7": 1.89, "Ru6–F8": 2.01, "Ru6–F9": 2.01, "Ru6–F10": 2.01}, "bader_charge_e": -0.84, "bader_charges_e": {"Al1": 2.27, "F2": -0.85, "Ru6": 1.23, "F7": -0.55, "F8": -0.61, "F9": -0.61, "F10": -0.59}, "work_function_eV": {"clean": 5.3, "with_it": 6.27}, "d_band_centre_of_the_bonded_atoms_when_clean_eV": -1.46, "largest_move_of_a_slab_atom_Å": 0.13, "wavenumbers_cm-1": "5i 39 70 81 86 95 125 166 175 188 203 219 233 237 272 299 313 329 352 428 450 482 586 758 783 836 1036 1733 1735 1745", "structure_Å": "Al1 0.00 0.00 2.02; F2 -0.14 0.08 3.66; H3 0.11 1.88 1.68; H4 1.55 -0.92 1.72; H5 -1.57 -1.03 1.68; Ru6 3.91 -2.24 2.11; F7 2.78 -1.55 3.45; F8 2.84 -3.95 2.14; F9 4.95 -0.52 2.12; F10 5.63 -3.27 2.13; Ru(s) -1.29 -0.90 0.04; Ru(s) 1.48 -0.86 0.05; Ru(s) 0.13 1.56 0.04; Ru(s) 2.77 -3.27 0.09; Ru(s) 5.61 -3.24 0.04; Ru(s) 4.21 -0.76 0.08"}}, "run_times": ["a search for a fragment's poses with the learned potential PET-MAD (69 atoms): 741 s on 16 vCPUs (AMD EPYC 9755).", "a search for a step's saddles with the learned potential PET-MAD (74 atoms): 4,300 s on 16 vCPUs (AMD EPYC 9755).", "rev-vdW-DF2 search for a saddle and its ends in our DFT code, with the learned potential PET-MAD choosing the steps, 2 runs (74 atoms): 426 to 3,096 s each on 16 vCPUs (AMD EPYC, Intel Xeon 6975P-C).", "rev-vdW-DF2 relaxation of a slab in our DFT code (64 atoms): 29 s on 16 vCPUs (AMD EPYC).", "rev-vdW-DF2 single point on a slab in our DFT code, with a search for lower electronic states, 3 runs (64 to 74 atoms): 16 to 574 s each on 16 vCPUs (AMD EPYC, Intel Xeon Platinum 8488C).", "r²SCAN+rVV10 single point on a slab in our DFT code, with a search for lower electronic states, 2 runs (64 to 74 atoms): 130 to 198 s each on 16 vCPUs (AMD EPYC, Intel Xeon 6975P-C).", "optB88-vdW single point on a slab in our DFT code, with a search for lower electronic states, 2 runs (64 to 74 atoms): 32 to 70 s each on 16 vCPUs (AMD EPYC, Intel Xeon 6975P-C).", "RPBE single point on a slab in our DFT code, with a search for lower electronic states, 2 runs (64 to 74 atoms): 24 to 56 s each on 16 vCPUs (AMD EPYC, Intel Xeon 6975P-C).", "searches for saddles and their ends with a learned potential, and not DFT (74 atoms): 24 s on one shared H100.", "rev-vdW-DF2 force constants of an adsorbate by finite differences in our DFT code, 2 runs (74 atoms): 485 to 498 s each on 16 vCPUs (Intel Xeon 6975P-C)."]}